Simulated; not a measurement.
{"formula": "Pd2AuSb", "space_group": "P4/mmm", "property": "Mössbauer parameters", "of": {"nucleus": "121Sb"}, "method": {"name": "r²SCAN", "program": "dft", "known_error": "In our tests its isomer shifts missed 16 measured ones by 0.5 mm/s on average, and its quadrupole couplings missed 83 measured ones of various elements, three of them Sb's, by 10% in the median."}, "notes": ["The parameters are for atoms at rest. Velocities are for the γ ray of 37.13 keV. The coupling is eQVzz, for the ground level's tabulated quadrupole moment Q of −543 mb (Stone, IAEA, INDC(NDS)-0833, 2021).", "The isomer shift is against InSb, from the density at the nucleus by a straight line that is fitted to the measured shifts of 16 sites. In our tests that line put InSb itself at +0.47 mm/s, and not at zero. How well it ranks similar crystals hasn't been tested.", "Spin–orbit coupling is left out, which can move the gradients at and beside Au and Sb. In our tests it moved some heavy elements' by next to nothing, and Bi's in Bi₂Se₃ by over half."], "values": {"sites": {"Sb": {"isomer_shift_mm_per_s": -1.91, "quadrupole_coupling_mm_per_s": -0.79, "Vzz_1e21_V_per_m2": 1.79, "asymmetry": 0, "Vzz_axis": "along c (towards a neighbouring Au)"}}}, "structure": {"cell": {"a": 3.453, "c": 5.863}, "sites": [["Pd", "2g", 0, 0, 0.2526], ["Au", "1c", 0.5, 0.5, 0], ["Sb", "1d", 0.5, 0.5, 0.5]], "relaxed_in": "r²SCAN", "starting_structure": "a calculated one from the Alexandria database"}, "ground_state": {"method": "r²SCAN", "program": "dft", "energy_above_hull_meV_per_atom": 106, "magnetic_order": "none"}, "notes_on_the_results": {"notes": ["By Löwdin's projections, Sb's valence shell holds 1.74 s and 3.17 p electrons, of which the p orbital along the axis of Vzz holds 1.09 electrons, and the two across it 1.04 each on average. These counts move charge from anions to cations, so they compare only between sites with like neighbours, and to about 0.03 electron. In our tests an imbalance of under 0.2 electron followed the gradient poorly. In a few test crystals an s electron was worth about −19 mm/s of shift, and a p electron +1."]}, "run_times": {"this_property": ["r²SCAN single point with electric field gradients (4 atoms, 13,754 k-points): 16 s on 16 vCPUs (AMD EPYC).", "r²SCAN single point with electric field gradients (4 atoms, 5,600 k-points): 17 s on 4 vCPUs (AMD EPYC).", "r²SCAN single point (4 atoms, 3,072 k-points): 16 s on 4 vCPUs (AMD EPYC).", "Together these used 6.5 vCPU-minutes."]}}